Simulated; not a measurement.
{"formula": "ScNb2Al4", "space_group": "I4/mmm", "property": "plasma frequency and Fermi velocity", "method": {"name": "r²SCAN", "program": "The DFT code and BoltzTraP2 26.3.1", "known_error": "In our tests on 28 metals, its plasma frequencies missed the measured ones by 13% in the median and were mostly too high, most of all in the magnets Fe and FeSn, at 1.7 and 2.6 times the measured."}, "notes": ["BoltzTraP2 interpolated the bands from 1063 irreducible k-points. The sums over the Fermi surface are at 300 K, without spin–orbit coupling. The plasma frequency is Drude's, unscreened. All electrons are taken to have one mean free path λ, which isn't calculated. Correlations that make electrons heavier are left out."], "values": {"plasma_frequency_eV": 3.67, "rms_fermi_velocity_1e5_m_per_s": 5.03, "resistivity_times_mean_free_path_1e-16_ohm_m2": 19.1, "lowest_plasma_frequency_eV": 3.59, "highest_plasma_frequency_eV": 3.83, "resistivity_times_mean_free_path_along_best_axis_1e-16_ohm_m2": 17.5, "resistivity_times_mean_free_path_along_worst_axis_1e-16_ohm_m2": 20.0}, "structure": {"cell": {"a": 6.766, "c": 5.448}, "sites": [["Sc", "2a", 0, 0, 0], ["Nb", "4d", 0, 0.5, 0.25], ["Al", "8h", 0.3031, 0.3031, 0]], "relaxed_in": "r²SCAN", "starting_structure": "a calculated one, made by putting other elements into a structure from the Materials Project or the Crystallography Open Database and relaxing it with the learned potential PET-OMat"}, "ground_state": {"method": "r²SCAN", "program": "dft", "energy_above_hull_meV_per_atom": 17, "magnetic_order": "none"}, "notes_on_the_results": {"notes": ["The plasma frequency is 3.59 eV in the ab plane and 3.83 along c, with a root mean square of 3.67. On their own k-mesh, these sums have 0.36 states per eV and atom at the Fermi level.", "The resistivity times λ is 20.0 × 10⁻¹⁶ Ω m² in the ab plane and 17.5 along c, with a harmonic mean of 19.1."]}, "run_times": {"this_property": ["r²SCAN single point with band energies, 2 runs (7 atoms, 7×7×7 k-mesh): 7 s (bands at 75 k-points) and 10 s (bands at 163 k-points) on 4 vCPUs (AMD EPYC).", "r²SCAN single point with band energies, 5 runs (7 atoms, 7×7×7 k-mesh): from 6 s to 8 s (both of those: bands at 320 k-points) on 16 vCPUs (AMD EPYC), summing to 35 s.", "BoltzTraP2, band interpolation and Boltzmann transport, 4 runs (7 atoms, 6 bands): from 5 s (75 irreducible k-points) to 10 s (1,063 irreducible k-points) on 4 vCPUs (AMD EPYC), summing to 25 s.", "Together these used 12 vCPU-minutes."]}}